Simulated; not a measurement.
{"formula": "AgBiCo2F8", "space_group": "Cmmm", "property": "effective masses", "method": {"name": "r²SCAN+U without spin–orbit coupling or phonons, as the bare bands' conductivity masses, averaged over each edge's carriers at 300 K", "program": "The DFT code and BoltzTraP2 26.3.1"}, "notes": ["A carrier's mass is the harmonic mean over directions.", "The distance to the next band is the least at one k-point, among the states within 0.1 eV of the edge.", "Spin–orbit coupling on its heavy atoms can change the masses markedly.", "Spin–orbit coupling splits a degenerate valence top, and can make the holes' density-of-states mass lighter.", "The moments are held in their order, which a real crystal may have lost at 300 K. Another order, even of nearly the same energy, can halve or double a heavy mass.", "Values are capped at 50 mₑ. A heavier mass is only rough, and the interpolation's noise can make it far too light.", "These masses can depend strongly on the U, and with the same U two codes differed by a quarter in one of our tests. Real carriers in such a crystal may hop as small polarons, which are left out.", "The remaining notes are on the crystal's structure and ground state.", "In our tests on five chlorides and bromides, the gap in r²SCAN with a U was up to 1.5 eV too narrow. We have tested no fluoride, whose gap may be several eV too narrow.", "With spin–orbit coupling a gap in r²SCAN+U is usually too narrow, so it needn't be nearer the real one than the gap without.", "r²SCAN+U can choose the wrong magnetic order, or give one to a crystal that really has none."], "caution": "Some of these results are doubtful; see the notes after them.", "values": {"electron_mass_mₑ": 1.2, "electron_masses_by_direction_mₑ": {"along b": 0.89, "along c": 1.2, "along a": 1.6}, "electron_density_of_states_mass_mₑ": 1.2, "effective_density_of_conduction_states_at_300_K_per_cm3": 3.1e+19, "distance_to_the_next_conduction_band_of_its_spin_eV": 0.44, "hole_mass_mₑ": 5.1, "hole_masses_by_direction_mₑ": {"along a": 1.9, "along b": 15, "along c": "over 50"}, "hole_density_of_states_mass_mₑ": 13, "effective_density_of_valence_states_at_300_K_per_cm3": 1.2e+21, "distance_to_the_next_valence_band_of_its_spin_eV": 0.0}, "structure": {"cell": {"a": 7.213, "b": 7.367, "c": 6.58}, "sites": [["Ag", "2a", 0, 0, 0], ["Bi", "2d", 0, 0, 0.5], ["Co", "4l", 0, 0.5, 0.2427], ["F", "4g", 0.3249, 0, 0], ["F", "4h", 0.3184, 0, 0.5], ["F", "8n", 0, 0.2279, 0.2685]], "relaxed_in": "r²SCAN+U (U = 2.3 eV on Co)", "starting_structure": "a calculated one from the Alexandria database"}, "ground_state": {"method": "r²SCAN+U", "program": "dft", "energy_above_hull_meV_per_atom": 89, "magnetic_order": "antiferromagnetic"}, "notes_on_the_results": {"notes": ["Holes: 1.92 mₑ along a, 14.6 along b and 360 along c, with a harmonic mean of 5.06. Their density-of-states mass, with all bands and valleys, is 12.9 mₑ. Two bands of one spin meet at the edge, to within 5 meV.", "The magnetic cell is twice as large as the crystal's primitive cell. That folds the bands, so the next band can be the same one, brought from another wavevector."], "on_the_method": {"known_error": "We have no test on magnets or on bands as narrow as its holes', whose masses depend strongly on the functional and the U, and whose real carriers often hop as small polarons."}}, "run_times": {"this_property": ["r²SCAN+U single point with band energies, 6 runs (24 atoms, 120 k-points, spin-polarised): from 21 s (bands at 1 k-point) to 85 s (bands at 320 k-points) on 16 vCPUs (AMD EPYC), summing to 5.5 min.", "BoltzTraP2, band interpolation and Boltzmann transport (24 atoms, 12 bands, 476 irreducible k-points): 5 s on 4 vCPUs (AMD EPYC).", "Together these used 88 vCPU-minutes."]}}